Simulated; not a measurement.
{"material": "GaN with Mg on 4.17% of the cation sites and Hf on 4.17% of the cation sites, stress-free", "wanted": "its permittivity, stiffness and piezoelectric constants", "series": ["Wurtzites with 2 Mg on cation sites and 2 Hf on cation sites, in a cell of 48 formula units, stress-free: the host changes", "GaN with 2 Mg on cation sites and 2 X on cation sites, in a cell of 48 formula units, stress-free: the element X changes", "GaN with 2 X on cation sites and 2 Hf on cation sites, in a cell of 48 formula units, stress-free: the element X changes", "GaN with n Mg on cation sites and n Hf on cation sites, in a cell of 48 formula units, stress-free: the number n changes"], "method": "Plane-wave PAW DFT in our DFT code, at 0 K, in a neutral periodic cell of 48 formula units, Ga44Mg2Hf2N48, with a smooth cutoff centred at 570 eV (510 in HSE06). Structures were searched with the learned potential PET-MAD, and relaxed on the forces of r²SCAN+rVV10. The cations are in one fixed quasi-random arrangement. The cell's a and c are relaxed, and it keeps its hexagonal shape. Values in r²SCAN, PBEsol, LDA and HSE06 are each relaxed again in that functional, on its own lattice. Gaps are between the last filled and the first empty level on four k-points that include Γ, after a search for lower electronic states. Optical permittivities and Born charges are by perturbation theory, on k-points that our DFT code refines. The ions' harmonic response, the stiffness and the Berry phases are by finite differences on a shifted 2×2×2 k-mesh, and in HSE06 on those four points.", "definitions": "Permittivities are relative and at fixed strain, stiffnesses are at fixed field, and piezoelectric constants are the proper ones. All are those of one domain, with no part from moving walls, hopping defects or a change of phase. Axis 3 is c, from a cation to the anion that it bonds along c, and the tensors are averaged about it. d33f = e33/C33 and e31f = e31 − e33·C13/C33 are a clamped film's, kt² = e33²/(e33² + ε₀·ε33·C33), and the sound speed is the longitudinal one at open circuit. The effective polar frequency is that at which one vibration with all the Born charges' strength would give the ions' part of the permittivity. The shifts are means along axis 3, for a field or a strain along it, and linearity is tested only there. Coordinations are Hoppe's effective ones.", "known_errors": ["Mean errors of r²SCAN+rVV10 against measurements at room temperature, with marks that were set beforehand: undoped wurtzites' stiffness, 5% on 15 values (mark 10%); undoped wurtzites' piezoelectric constants, 17% on 6 values (mark 20%); undoped wurtzites' static permittivity, 8% on 5 values (mark 15%); d33 in wurtzite alloys other than AlScN, 57% on 4 values (mark 30%), which misses; their gain in d33, 37% on 6 changes with doping (mark 50%); wurtzites' optical permittivity, 12% on 11 values (mark 10%) and 37% on 5 changes with doping (mark 50%), which misses.", "For GaN alone, the sizes were off by these amounts: static permittivity +0 to +1% (2 values); stiffness −2 to +5% (5 values); optical permittivity +1% (1 value).", "Most alloys' measured values are films' or resonators', and laboratories differ by up to about half, so that error may not all be the method's. Strained films, GaN's piezoelectric constants and hosts other than AlN, GaN and ZnO weren't checked against measurements.", "Against denser k-meshes, in three alloys, the semilocal permittivities, stiffnesses and e33 moved by 0.2% at most, and the shears' e by under 2%.", "In 8 polar cells VASP, along our DFT code's patterns of shifts, differed on average by 12.6% in the ions' part of ε33, 1.2% in e33 and 0.3% in C33.", "In 12 nitride alloys, the standard deviation between two or three quasi-random arrangements was 0 to 8% in e33, 1 to 12% in d33f and 0 to 5% in ε33."], "phases": {"wurtzite": {"static_permittivity_33": {"r²SCAN+rVV10": 10.9, "r²SCAN": 10.99, "PBEsol": 11.58, "LDA": 11.11, "HSE06": 10.67}, "static_permittivity_11": {"r²SCAN+rVV10": 9.67, "r²SCAN": 9.73, "PBEsol": 10.25, "LDA": 9.87, "HSE06": 9.4}, "optical_permittivity_33": {"r²SCAN+rVV10": 5.6, "r²SCAN": 5.59, "PBEsol": 6.1, "LDA": 5.91, "HSE06": 5.28}, "optical_permittivity_11": {"r²SCAN+rVV10": 5.42, "r²SCAN": 5.42, "PBEsol": 5.89, "LDA": 5.72, "HSE06": 5.12}, "e33_C_per_m2": {"r²SCAN+rVV10": 0.94, "r²SCAN": 0.87, "PBEsol": 0.9, "LDA": 0.96, "HSE06": 0.92}, "e31_C_per_m2": {"r²SCAN+rVV10": -0.46, "r²SCAN": -0.42, "PBEsol": -0.45, "LDA": -0.48, "HSE06": -0.43}, "e15_C_per_m2": {"r²SCAN+rVV10": -0.31, "r²SCAN": -0.28, "PBEsol": -0.29, "LDA": -0.32, "HSE06": -0.29}, "d33_pm_per_V": {"r²SCAN+rVV10": 3.6, "r²SCAN": 3.3, "PBEsol": 3.6, "LDA": 3.7, "HSE06": 3.5}, "d31_pm_per_V": {"r²SCAN+rVV10": -1.7, "r²SCAN": -1.6, "PBEsol": -1.8, "LDA": -1.8, "HSE06": -1.6}, "d15_pm_per_V": {"r²SCAN+rVV10": -3.4, "r²SCAN": -3.0, "PBEsol": -3.4, "LDA": -3.6, "HSE06": -3.1}, "d33f_pm_per_V": {"r²SCAN+rVV10": 2.57, "r²SCAN": 2.41, "PBEsol": 2.61, "LDA": 2.62, "HSE06": 2.54}, "e31f_C_per_m2": {"r²SCAN+rVV10": -0.73, "r²SCAN": -0.67, "PBEsol": -0.7, "LDA": -0.76, "HSE06": -0.69}, "thickness_coupling_kt2_percent": {"r²SCAN+rVV10": 2.4, "r²SCAN": 2.1, "PBEsol": 2.2, "LDA": 2.5, "HSE06": 2.4}, "C33_GPa": {"r²SCAN+rVV10": 365, "r²SCAN": 361, "PBEsol": 344, "LDA": 368, "HSE06": 363}, "C11_GPa": {"r²SCAN+rVV10": 343, "r²SCAN": 340, "PBEsol": 323, "LDA": 344, "HSE06": 346}, "C12_GPa": {"r²SCAN+rVV10": 136, "r²SCAN": 132, "PBEsol": 128, "LDA": 138, "HSE06": 133}, "C13_GPa": {"r²SCAN+rVV10": 104, "r²SCAN": 100, "PBEsol": 99, "LDA": 107, "HSE06": 102}, "C44_GPa": {"r²SCAN+rVV10": 91, "r²SCAN": 92, "PBEsol": 86, "LDA": 90, "HSE06": 94}, "sound_speed_along_c_km_per_s": {"r²SCAN+rVV10": 7.75, "r²SCAN": 7.72, "PBEsol": 7.54, "LDA": 7.7, "HSE06": 7.74}, "gap_eV": {"r²SCAN+rVV10": 2.38, "r²SCAN": 2.38, "PBEsol": 1.9, "LDA": 2.13, "HSE06": 3.22}, "lattice_constants_A": {"r²SCAN+rVV10": [3.2, 5.188], "r²SCAN": [3.208, 5.199], "PBEsol": [3.206, 5.199], "LDA": [3.176, 5.153], "HSE06": [3.209, 5.192]}, "what_explains_them_in_r²SCAN+rVV10": {"c_over_a": 1.621, "mean_u": 0.3779, "least_and_most_buckling_of_a_column_A": [0.57, 0.66], "volume_per_cation_site_A3": 23.01, "density_g_per_cm3": 6.233, "by_element": {"Ga": {"coordination": 4.0, "bond_A": 1.947, "bader_charge_e": 1.66, "born_charge_11_33_e": [2.65, 2.78], "shift_against_N_pm_per_MV_per_cm": 0.24, "shift_against_N_pm_per_percent_of_strain": 0.84}, "Mg": {"coordination": 4.0, "bond_A": 2.044, "bader_charge_e": 1.7, "born_charge_11_33_e": [1.87, 1.98], "shift_against_N_pm_per_MV_per_cm": 0.23, "shift_against_N_pm_per_percent_of_strain": 1.42}, "Hf": {"coordination": 4.0, "bond_A": 2.036, "bader_charge_e": 2.34, "born_charge_11_33_e": [3.38, 3.9], "shift_against_N_pm_per_MV_per_cm": 0.29, "shift_against_N_pm_per_percent_of_strain": 2.19}, "N": {"coordination": 4.0, "bond_A": 1.954, "bader_charge_e": -1.69, "born_charge_11_33_e": [-2.65, -2.79]}}, "effective_polar_frequency_11_33_per_cm": [552, 521], "ions'_part_of_the_permittivity_33": {"linear": 5.3, "between fields of ±1 MV/cm": 5.3}, "with_the_ions_clamped": {"e33_C_per_m2": -0.86, "C33_GPa": 444}, "ions'_part_of_e33_C_per_m2": {"linear": 1.8, "between strains of ±0.5%": 1.8}}}}, "changes": {"from": "GaN, stress-free", "the wurtzite phase's static permittivity along c": {"r²SCAN+rVV10": 0.36, "r²SCAN": 0.36, "PBEsol": 0.39, "LDA": 0.41, "HSE06": 0.39, "methods_agree_on_the_sign": "yes"}, "the wurtzite phase's e33, in C/m²": {"r²SCAN+rVV10": 0.15, "r²SCAN": 0.14, "PBEsol": 0.15, "LDA": 0.15, "HSE06": 0.15, "methods_agree_on_the_sign": "yes"}, "the wurtzite phase's d33 with its plane clamped, in pm/V": {"r²SCAN+rVV10": 0.61, "r²SCAN": 0.59, "PBEsol": 0.65, "LDA": 0.64, "HSE06": 0.62, "methods_agree_on_the_sign": "yes"}, "the wurtzite phase's thickness coupling kt², in %": {"r²SCAN+rVV10": 0.8, "r²SCAN": 0.7, "PBEsol": 0.7, "LDA": 0.8, "HSE06": 0.8, "methods_agree_on_the_sign": "yes"}, "the wurtzite phase's C33, in GPa": {"r²SCAN+rVV10": -39, "r²SCAN": -38, "PBEsol": -38, "LDA": -41, "HSE06": -38, "methods_agree_on_the_sign": "yes"}}, "r²SCAN+rVV10_structure_of_the_wurtzite_phase": {"cell_A": [[9.601, 0.0, 0.0], [0.0, 11.087, 0.0], [0.0, 0.0, 10.376]], "fractional_positions": {"Ga": "0.0004 0.0010 0.9996; 0.1668 0.2494 0.9988; 0.0010 0.1665 0.2503; 0.1626 0.4145 0.2466; 0.0003 0.9994 0.5003; 0.1654 0.2461 0.5008; 0.0000 0.1668 0.7496; 0.1650 0.4158 0.7523; 0.9992 0.4999 0.9993; 0.1655 0.7508 0.9992; 0.0041 0.6664 0.2516; 0.1652 0.9176 0.2512; 0.9950 0.4993 0.5025; 0.1624 0.7558 0.5014; 0.0005 0.6661 0.7496; 0.1673 0.9184 0.7511; 0.3326 0.0009 0.9996; 0.4997 0.2494 0.9996; 0.3319 0.1677 0.2513; 0.5013 0.4098 0.2472; 0.5014 0.2437 0.5017; 0.3348 0.1640 0.7494; 0.3343 0.4993 0.0021; 0.4974 0.7522 0.9949; 0.3288 0.6705 0.2475; 0.4985 0.9219 0.2516; 0.5014 0.7569 0.5042; 0.3312 0.6686 0.7513; 0.4984 0.9192 0.7503; 0.6670 0.0005 0.9995; 0.8333 0.2487 0.9991; 0.6675 0.1653 0.2502; 0.8366 0.4116 0.2508; 0.6677 0.9989 0.5004; 0.8333 0.2479 0.5010; 0.6654 0.1654 0.7489; 0.8333 0.4162 0.7502; 0.6659 0.4961 0.9960; 0.8367 0.7523 0.9956; 0.8363 0.9218 0.2513; 0.6727 0.4975 0.5059; 0.8360 0.7522 0.5036; 0.6683 0.6664 0.7507; 0.8342 0.9183 0.7500", "Mg": "0.3328 0.0013 0.4990; 0.5009 0.4143 0.7519", "Hf": "0.3324 0.4998 0.4947; 0.6670 0.6675 0.2465", "N": "0.0006 0.0019 0.1874; 0.1655 0.2501 0.1868; 0.9989 0.1656 0.4385; 0.1559 0.4135 0.4355; 0.0001 0.0007 0.6890; 0.1667 0.2503 0.6894; 0.0001 0.1669 0.9380; 0.1665 0.4173 0.9409; 0.9984 0.5008 0.1882; 0.1650 0.7506 0.1873; 0.9990 0.6649 0.4398; 0.1583 0.9147 0.4355; 0.0000 0.4994 0.6899; 0.1651 0.7513 0.6895; 0.0004 0.6660 0.9381; 0.1656 0.9164 0.9405; 0.3316 0.0011 0.1890; 0.5006 0.2461 0.1884; 0.3324 0.1761 0.4353; 0.5107 0.4132 0.4370; 0.3320 0.9984 0.6960; 0.5002 0.2419 0.6864; 0.3329 0.1671 0.9395; 0.4985 0.4162 0.9485; 0.3331 0.5004 0.1959; 0.4924 0.7544 0.1847; 0.3333 0.6763 0.4366; 0.5085 0.9149 0.4358; 0.3252 0.5042 0.6878; 0.5002 0.7500 0.6916; 0.3320 0.6663 0.9399; 0.5005 0.9178 0.9397; 0.6679 0.9993 0.1877; 0.8342 0.2480 0.1880; 0.6691 0.1647 0.4377; 0.8339 0.4145 0.4382; 0.6680 0.9982 0.6889; 0.8333 0.2496 0.6889; 0.6670 0.1663 0.9384; 0.8341 0.4156 0.9390; 0.6689 0.4927 0.1875; 0.8419 0.7547 0.1863; 0.6675 0.6659 0.4431; 0.8340 0.9162 0.4389; 0.6741 0.5037 0.6894; 0.8347 0.7514 0.6908; 0.6673 0.6668 0.9434; 0.8339 0.9178 0.9384"}}, "run_times": ["one phase's search with PET-MAD, and its r²SCAN+rVV10 relaxations in our DFT code, 2 runs (96 atoms): 120 to 199 s each on 8 vCPUs (AMD EPYC).", "r²SCAN+rVV10 relaxations and responses to fields and strains, for 1 phase, in our DFT code (96 atoms): 111 s on one H200.", "the phases relaxed again in r²SCAN, in our DFT code, with steps from PET-MAD (96 atoms): 73 s on 8 vCPUs (AMD EPYC).", "r²SCAN relaxations and responses to fields and strains, for 1 phase, in our DFT code (96 atoms): 84 s on one H200.", "the phases relaxed again in PBEsol, in our DFT code, with steps from PET-MAD (96 atoms): 46 s on 8 vCPUs (AMD EPYC).", "PBEsol relaxations and responses to fields and strains, for 1 phase, in our DFT code (96 atoms): 83 s on one H200.", "the phases relaxed again in LDA, in our DFT code, with steps from PET-MAD (96 atoms): 65 s on 8 vCPUs (AMD EPYC).", "LDA relaxations and responses to fields and strains, for 1 phase, in our DFT code (96 atoms): 68 s on one H200.", "HSE06 relaxations and responses to fields and strains, for 1 phase, in our DFT code (96 atoms): 226 s on one H200."]}